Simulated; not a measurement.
{"formula": "Nb2Rh2InSb", "space_group": "I-42d", "property": "effective masses", "method": {"name": "r²SCAN without spin–orbit coupling or phonons, as the bare bands' conductivity masses, averaged over each edge's carriers at 300 K", "program": "The DFT code and BoltzTraP2 26.3.1", "known_error": "We have no test on the edges of a gap that may lie between d levels, whose masses depend strongly on the functional."}, "notes": ["A carrier's mass is the harmonic mean over directions.", "The distance to the next band is the least at one k-point, among the states within 0.1 eV of the edge.", "Spin–orbit coupling on its heavy atoms can change the masses markedly.", "Spin–orbit coupling splits a degenerate valence top, and can make the holes' density-of-states mass lighter.", "The remaining notes are on the crystal's structure and ground state.", "In an intermetallic compound, boride, carbide or silicide of a transition metal, the gap in r²SCAN can be too wide as well as too narrow."], "caution": "Some of these results are doubtful; see the notes after them.", "values": {"electron_mass_mₑ": 0.32, "electron_masses_by_direction_mₑ": {"in the ab plane": 0.27, "along c": 0.55}, "electron_density_of_states_mass_mₑ": 0.47, "effective_density_of_conduction_states_at_300_K_per_cm3": 8.2e+18, "conduction_bottom_at": "Γ", "distance_to_the_next_conduction_band_eV": 0.0, "hole_mass_mₑ": 0.38, "hole_masses_by_direction_mₑ": {"in the ab plane": 0.28, "along c": 1.5}, "hole_density_of_states_mass_mₑ": 0.73, "effective_density_of_valence_states_at_300_K_per_cm3": 1.6e+19, "valence_top_at": "Γ", "distance_to_the_next_valence_band_eV": 0.0}, "structure": {"cell": {"a": 6.16, "c": 12.345}, "sites": [["Nb", "8c", 0, 0, 0.2467], ["Rh", "8d", 0.2591, 0.25, 0.125], ["In", "4a", 0, 0, 0], ["Sb", "4b", 0, 0, 0.5]], "relaxed_in": "r²SCAN", "starting_structure": "a calculated one from the Open Quantum Materials Database"}, "ground_state": {"method": "r²SCAN", "program": "dft", "energy_above_hull_meV_per_atom": 0, "magnetic_order": "none"}, "notes_on_the_results": {"notes": ["Two bands meet at the valence top.", "The gap of these bands, 0.48 eV, is well under HSE06's with spin–orbit coupling, 0.81, but HSE06 can overstate the gaps of such compounds, so either may be the nearer."]}, "run_times": {"this_property": ["r²SCAN single point with band energies (12 atoms, 5×5×5 k-mesh, bands at 30 k-points): 31 s on 4 vCPUs (AMD EPYC).", "r²SCAN single point with band energies, 5 runs (12 atoms, 5×5×5 k-mesh): from 14 s (bands at 94 k-points) to 31 s (bands at 320 k-points) on 16 vCPUs (AMD EPYC), summing to 1.9 min.", "BoltzTraP2, band interpolation and Boltzmann transport (12 atoms, 4 bands, 445 irreducible k-points): 11 s on 4 vCPUs (Intel Xeon).", "Together these used 33 vCPU-minutes."]}}